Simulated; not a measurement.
{"step": "MoOCl4* + SiH3* → MoOCl3* + SiH3Cl*", "face": "tetragonal MoSi₂(112)", "about": "Part of a network of reactions for the thermal atomic layer deposition of MoSi2 on itself. The slab was cut from the crystal at rev-vdW-DF2's lattice (a = 3.215, c = 7.867 Å), and is 8.3 Å thick, with its lowest 57% of atoms held and Si outermost. In rev-vdW-DF2 it had the lowest surface energy of 19 endings of 9 low-index faces that aren't polar, each in its smallest cell, at chemical potentials midway between those of the film's equilibria with its two neighbouring solids. In rev-vdW-DF2's tests of this slab with Cl, CO and an adatom, a finer k-mesh than the energies' moved an energy of adsorption by up to 0.02 eV (1.8%), a wider cell (where the site was the same) by 0.03 eV (2.3%), and more held layers by 0.09 eV (7.4%), where the percentages are of those energies' mean size. Its outer atoms shift off their symmetric places, in patterns that lie within 0.02 eV a cell of one another. The film is taken to be this form of the crystal, though it may grow in another, or be amorphous.", "method": "Plane-wave PAW DFT in our DFT code. rev-vdW-DF2 made the structures and vibrations, from starts that learned potentials proposed, and r²SCAN+rVV10, optB88-vdW and RPBE are single points on those structures. optB88-vdW is close kin to rev-vdW-DF2, so their agreement shows little, and RPBE has no dispersion, so it binds large fragments too weakly. A star marks what is adsorbed. Each fragment is alone in its cell on a clean face, where a film that grows is crowded and rough. Energies are electronic, with no zero-point energy unless they say so. The slab is Mo24Si60, with its lowest 48 atoms held, in a cell of 1.24 nm² by 25 Å, with a dipole correction. Its k-mesh is 2×2 shifted for structures and 3×3 for energies, which are extrapolated from a Gaussian smearing of 0.2 eV. Each energy had a search for lower electronic states. rev-vdW-DF2's also tested for a magnet, and the other methods have spin only where it found one. Wavenumbers are with the slab held still, so by the reduced mass the stretch of a bond to one of its atoms is too low, by up to about half where that atom is much the lighter. Reactants and products are each at their lowest found, and apart, from runs that aren't among those timed here. For a metal complex that any cycle doses, a whole silane, H2, O2, O3 and N2O, that is only among the forms in which it lands from the gas. Atoms count as bonded within 1.22 times the sum of their covalent radii plus 0.1 Å, and hollows of different stacking aren't told apart.", "search": "The learned potential PET-MAD began 36 scans and 80 guesses with the bonds half made, and refined the lowest. Another learned potential climbed from 32 copies of the lowest tops. DFT tried 1 of the lowest paths, and a lower one may exist. Moves between sites and conformers are taken to be faster than the step. One calculator jumped between all these structures, which is the likely cause of any warning on its trajectory's energy.", "known_errors": ["Against 15 barriers of small molecules on Ru, Rh, Ir and NiAl, derived from measurements (three are those of functionals that match molecular beams, one of them RPBE), the mean absolute error was 0.41 eV (46% of the mean size) in rev-vdW-DF2, 0.50 (55%) in r²SCAN+rVV10, 0.35 (39%) in optB88-vdW and 0.16 (18%) in RPBE. On average rev-vdW-DF2 put the 7 from the gas 0.56 eV (77%) too low, the 5 splittings on the surface 0.29 eV (31%) too low and the 3 recombinations 0.28 eV (22%) too high. In rev-vdW-DF2, 29 differences between them of over 0.2 eV (0.87 on average) were 58% off, and 86% had the right sign. So rev-vdW-DF2 missed our pass mark (0.2 eV and 25%, with differences under 50% off and 85% right in sign). RPBE met it. Trends between faces are barely tested. No measured case had a halogen, a precursor or a large ligand, or was on Mo or a silicide.", "In all 26 whole reactions that were checked against tabulated enthalpies (of metal halides, carbonyls and RuO₄), all four methods put the way from the gaseous precursor to the film too far uphill, by a mean 1.6 to 1.9 eV a molecule (47% to 57% of the mean size). Their spread doesn't show this error, and how it's shared among the steps is unknown.", "A random 162 steps were searched again on PET-MAD alone, about three times as hard and from another seed. In rev-vdW-DF2 its top was over 0.1 eV lower (about 14% of a typical barrier) in 24, and that much higher in 11. Only 10 of the lower ones were converged saddles that lead to the products, and those were at most 0.5 eV lower.", "As a test of the program alone, VASP made r²SCAN+rVV10 single points on the same structures for 1099 steps of smaller fragments without spin. Its barriers differed from our DFT code's by a mean 0.004 eV (0.6% of their mean size), and by at most 0.03."], "outcome": "On the lowest proposed path DFT couldn't converge this step's saddle, so the barrier is only an estimate, which may be too high or too low. The top is no stationary point: DFT relaxed it with its reacting coordinates held where PET-MAD's path was highest, and with springs on any other bond within the adsorbate that was about to part. Its distances from the slab were held too, as a first relaxation slid away from that point or was otherwise unsound. ", "reaction_energy_eV": {"rev-vdW-DF2": -0.17, "r²SCAN+rVV10": -0.17, "optB88-vdW": -0.09, "RPBE": 0.13, "range": "0.30 eV, 214% of their mean size (0.08 eV without RPBE)", "signs": "differ, but only by RPBE's"}, "in_rev-vdW-DF2": {"apart": {"MoOCl4*": "Mo to 1 Mo and 1 Si; Cl to 1 Si (×3)", "SiH3*": "Si to 1 Si", "MoOCl3*": "Mo to 2 Mo and 5 Si; Cl to 1 Si (×2); O to 1 Mo and 1 Si", "SiH3Cl*": "no bond to the slab"}, "at_the_top": {"bonds_to_the_slab_Å": {"Mo1–Si(s)": [2.58], "Cl2–Si(s)": [2.22], "Cl4–Si(s)": [2.33], "Cl5–Si(s)": [2.13], "Si7–Mo(s)": [2.62], "Si7–Si(s)": [2.64, 2.74], "H9–Si(s)": [1.65]}, "own_bonds_Å": {"Mo1–Cl2": 2.67, "Mo1–Cl3": 2.32, "Mo1–Cl4": 2.53, "Mo1–Cl5": 2.74, "Mo1–O6": 1.67, "Si7–H8": 1.5, "Si7–H9": 1.77, "Si7–H10": 1.5}, "bader_charge_e": -1.79, "bader_charges_e": {"Mo1": 1.66, "Cl2": -0.65, "Cl3": -0.49, "Cl4": -0.58, "Cl5": -0.72, "O6": -0.73, "Si7": 1.61}, "work_function_eV": {"clean": 4.58, "with_it": 5.31}, "d_band_centre_of_the_bonded_atoms_when_clean_eV": -0.28, "largest_move_of_a_slab_atom_Å": 0.54, "wavenumbers_cm-1": "49 53 66 71 93 95 108 115 124 126 157 166 188 210 229 242 244 254 317 364 462 474 508 731 856 962 978 1405 2114 2140", "structure_Å": "Mo1 0.00 0.00 1.96; Cl2 -2.65 0.24 2.17; Cl3 0.06 0.49 4.23; Cl4 2.50 -0.21 2.25; Cl5 0.35 2.71 2.14; O6 -0.31 -1.64 1.90; Si7 -4.54 4.30 1.47; H8 -3.85 3.27 2.31; H9 -3.18 5.43 1.62; H10 -5.45 5.16 2.29; Si(s) 1.02 0.23 -0.40; Si(s) -3.05 -0.23 0.04; Si(s) 3.35 -0.33 0.09; Si(s) 0.27 2.85 0.01; Mo(s) -4.49 4.29 -1.15; Si(s) -6.28 2.81 0.17; Si(s) -2.70 5.78 0.08"}}, "notes": ["SiH3Cl* is taken as it lands from the gas, with no full bond from its Si to the slab. A form with one may be much lower, and may be the one in which it lands on another face."], "doubts": ["Some of these results are doubtful; see the notes after them."], "notes_on_the_results": {"doubts": ["MoOCl4* moves distant atoms of the slab by up to 0.46 Å, so its energy may include a change of the face itself."]}, "run_times": ["a search for a fragment's poses with the learned potential PET-MAD (90 atoms): 503 s on 16 vCPUs (AMD EPYC).", "a search for a step's saddles with the learned potential PET-MAD (94 atoms): 4,231 s on 16 vCPUs (AMD EPYC).", "rev-vdW-DF2 search for a saddle and its ends in our DFT code, with the learned potential PET-MAD choosing the steps, 2 runs (94 atoms): 741 to 1,203 s each on 16 vCPUs (AMD EPYC).", "rev-vdW-DF2 relaxation of a slab in our DFT code (84 atoms): 23 s on 16 vCPUs (AMD EPYC).", "rev-vdW-DF2 single point on a slab in our DFT code, with a search for lower electronic states, 3 runs (84 to 94 atoms): 16 to 852 s each on 16 vCPUs (AMD EPYC).", "r²SCAN+rVV10 single point on a slab in our DFT code, with a search for lower electronic states, 2 runs (84 to 94 atoms): 92 to 310 s each on 16 vCPUs (AMD EPYC, Intel Xeon).", "optB88-vdW single point on a slab in our DFT code, with a search for lower electronic states, 2 runs (84 to 94 atoms): 29 to 57 s each on 16 vCPUs (AMD EPYC).", "RPBE single point on a slab in our DFT code, with a search for lower electronic states, 2 runs (84 to 94 atoms): 32 to 41 s each on 16 vCPUs (AMD EPYC).", "searches for saddles and their ends with a learned potential, and not DFT (94 atoms): 8 s on one shared H100.", "rev-vdW-DF2 relaxation of a held top in our DFT code, with the learned potential PET-MAD choosing the steps (94 atoms): 148 s on 16 vCPUs (AMD EPYC).", "rev-vdW-DF2 force constants of an adsorbate by finite differences in our DFT code, 2 runs (94 atoms): 444 to 470 s each on 16 vCPUs (AMD EPYC, Intel Xeon)."]}